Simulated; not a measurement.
{"formula": "Ba2Au7Ga12", "space_group": "P-3", "property": "Bader charges", "method": {"name": "r²SCAN, with Bader's analysis of the density", "program": "our DFT code", "known_error": "In our tests on over 100 crystals, our DFT code's and VASP's mean charges of an element differed by 0.01 e in the median, and by about 0.3 e at most, in perchlorates, where our DFT code's match a calculation with all the electrons."}, "notes": ["Sites are numbered by element in the order of the structure's list, and are given only where an element's atoms differ by 0.05 e or more.", "A Bader charge is not an oxidation state: in a salt it's usually smaller, and in an alloy it also counts how the atoms share the space.", "Our own script averages the atoms' charges, and gives any maximum of the density on a bond between two like atoms of a non-metal or metalloid to those atoms.", "Electrons between the atoms, as in an electride, count as an atom's unless the density has a maximum there.", "The values leave out spin–orbit coupling."], "structure": {"cell": {"a": 10.485, "c": 4.458}, "sites": [["Ba", "2d", "1/3", "2/3", 0.2453], ["Au", "1a", 0, 0, 0], ["Au", "6g", 0.0893, 0.398, 0.7265], ["Ga", "6g", 0.0689, 0.6378, 0.7651], ["Ga", "6g", 0.128, 0.2611, 0.2399]], "relaxed_in": "r²SCAN", "starting_structure": "a calculated one from the Alexandria database"}, "values": {"mean_charges_e": {"Ba": 1.29, "Au": -1.06, "Ga": 0.4}, "charges_of_unlike_sites_e": {"Au1": -0.9, "Au2": -1.08, "Ga1": 0.34, "Ga2": 0.46}, "mean_basin_volumes_Å3": {"Ba": 25.2, "Au": 25.3, "Ga": 16.4}}, "ground_state": {"method": "r²SCAN", "program": "our DFT code", "energy_above_hull_meV_per_atom": 37, "magnetic_order": "none"}, "run_times": {"this_property": ["Our DFT code, r²SCAN single point with Bader charges (21 atoms, 275 k-points): 46 s on 16 vCPUs (Intel Xeon)."]}}